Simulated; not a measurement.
{"formula": "Zr6NbPd5", "space_group": "Immm", "property": "Bader charges", "method": {"name": "r²SCAN, with Bader's analysis of the density", "program": "our DFT code", "known_error": "In our tests on over 100 crystals, our DFT code's and VASP's mean charges of an element differed by 0.01 e in the median, and by about 0.3 e at most, in perchlorates, where our DFT code's match a calculation with all the electrons."}, "notes": ["Sites are numbered by element in the order of the structure's list, and are given only where an element's atoms differ by 0.05 e or more.", "A Bader charge is not an oxidation state: in a salt it's usually smaller, and in an alloy it also counts how the atoms share the space.", "Our own script averages the atoms' charges, and gives any maximum of the density on a bond between two like atoms of a non-metal or metalloid to those atoms.", "Electrons between the atoms, as in an electride, count as an atom's unless the density has a maximum there."], "structure": {"cell": {"a": 4.758, "b": 6.622, "c": 14.285}, "sites": [["Zr", "4g", 0, 0.2512, 0], ["Zr", "8l", 0, 0.2492, 0.3351], ["Nb", "2b", 0, 0.5, 0.5], ["Pd", "2c", 0.5, 0.5, 0], ["Pd", "4i", 0, 0, 0.1645], ["Pd", "4j", 0.5, 0, 0.3246]], "relaxed_in": "r²SCAN", "starting_structure": "a calculated one from the Alexandria database"}, "values": {"mean_charges_e": {"Zr": 1.38, "Nb": -0.7, "Pd": -1.51}, "charges_of_unlike_sites_e": {"Zr1": 1.29, "Zr2": 1.42, "Pd1": -1.57, "Pd2": -1.5, "Pd3": -1.5}, "mean_basin_volumes_Å3": {"Zr": 15.0, "Nb": 21.5, "Pd": 22.7}}, "ground_state": {"method": "r²SCAN", "program": "our DFT code", "energy_above_hull_meV_per_atom": 78, "magnetic_order": "none"}, "run_times": {"this_property": ["Our DFT code, r²SCAN single point with Bader charges (12 atoms, 432 k-points): 14 s on 16 vCPUs (AMD EPYC)."]}}